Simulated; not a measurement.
{"subject": "ZnO with Ca on 2.78% of the Zn sites (1.2×10²¹ cm⁻³)", "series": ["Dopants on 2.78% of the Zn sites of ZnO (1.2×10²¹ cm⁻³)", "Ca on Zn in ZnO"], "host": {"name": "ZnO", "space_group": "P6_3mc", "conventional_vectors_ang": {"a": [3.235, 0.0, 0.0], "b": [-1.618, 2.802, 0.0], "c": [0.0, 0.0, 5.212]}, "about": "Its lattice was relaxed beforehand in our DFT code, with r²SCAN.", "conduction_edge_at": "Γ", "valence_edge_at": "Γ"}, "cell": {"about": "One neutral dopant in a periodic cell with the undoped lattice, so the dopants form an ordered array, all of them substitutional, with no pairs, clusters or compensating defects. It doesn't show whether so much can be dissolved, or how much of it would be active in a real sample. In particular, one neutral dopant can't form a negative DX centre by taking another's electron.", "formula": "Zn35O36Ca", "nearest_dopants_apart_ang": 9.7, "vectors_ang": [[9.706, 0.0, 0.0], [4.853, 8.406, 0.0], [0.0, 0.0, 10.423]]}, "structure": {"method": "r²SCAN in VASP 6.6.1 (our patched build), on a k-mesh of 3×3×3, through Γ, with our own optimiser. PBEsol first relaxed 6 starts with no symmetry in a cell of 72 atoms: the dopant on its site, with its neighbours moved out or in, with a bond broken in either of two ways, and shaken. r²SCAN then relaxed the lowest few there, each with the symmetry that it nearly had, and the best once more with no symmetry and a bond stretched. A form with less symmetry is taken only if it's lower by about 0.03 eV. In r²SCAN, a dopant whose valence differs from the replaced atom's began with a moment, and unless one is given lost it, or was lower without it. A hybrid's own relaxation, which wasn't run, might trap a carrier that this leaves free.", "site": "Zn site, beside 4 O", "point_group": "3m", "keeps_the_site's_symmetry": true, "dopant's_move_ang": 0.03, "bonds_ang": ["O 2.177", "O 2.177", "O 2.177", "O 2.211"], "the_replaced_atom's_bonds_ang": ["O 1.971", "O 1.971", "O 1.971", "O 1.978"], "atoms_near_the_dopant_ang": ["Ca 0.000 0.000 0.000", "O -1.790 -1.034 -0.684", "O 0.000 2.067 -0.684", "O 1.790 -1.034 -0.684", "O 0.000 0.000 2.211", "O 0.000 0.000 -3.144", "Zn -1.662 -0.959 -2.635", "Zn 0.000 1.919 -2.635", "Zn 1.662 -0.960 -2.635", "Zn 1.629 2.837 0.028", "Zn -1.643 -2.829 0.028", "Zn 3.272 -0.008 0.028", "Zn 1.643 -2.829 0.028", "Zn -3.272 -0.008 0.028", "Zn -1.629 2.837 0.028", "Zn -1.635 -0.944 2.705", "Zn 0.000 1.888 2.705", "Zn 1.635 -0.944 2.705", "O 3.231 1.866 -0.590", "O 0.000 -3.731 -0.590", "O -3.231 1.866 -0.590", "O 1.611 2.797 2.010", "O -1.617 -2.793 2.010", "O 3.227 -0.004 2.010", "O 1.617 -2.793 2.010", "O -3.227 -0.004 2.010", "O -1.611 2.797 2.010"]}, "lattice_strain": {"method": "r²SCAN in VASP 6.6.1 (our patched build): the doped cell's stress, less the undoped cell's and corrected for the plane waves' cutoff and the forces left on its atoms, over the host's stiffness. This is the strain that would free the cell, to first order, averaged over the dopant's orientations. It includes the free carriers' own effect. The bands below are at the undoped lattice, and the gap's further change is the undoped host's under this strain, in r²SCAN.", "known_error": "Against measured lattices, for 17 dopants in Si, Ge, diamond, GaAs, GaSb and two oxides, the median error in the strain over the dopants' density was 0.25 Å³, or 9%, with every sign right, which passed our check. In those oxides, Nb's in SrTiO₃ was 1% too large, and Sn's in In₂O₃ 37% too small. It has no layered host.", "mean_linear_strain_percent": 0.35, "by_axis_percent": {"across c": 0.444, "along c": 0.162}, "linear_strain_over_the_dopants'_density_ang3": 2.98, "gap's_further_change_eV": -0.012}, "bands": {"method": "Each method is a self-consistent run in VASP 6.6.1 (our patched build) on the structure above, with a Gaussian smearing of 0.08 eV and no spin–orbit coupling. Our own script unfolds its orbitals by projecting them on the host's Bloch states. A doped cell's band edge is where most of the weight of the host's edge state has gone, so the dopant's own states may lie in the gap beyond it. Where the dopant splits degenerate states, an edge or valley is the mean of those that fold onto one k-point of the cell. Changes are from the same cell with no dopant, and an edge's own shift is against the mean potential at the cores of the host's atoms beyond the dopant's neighbours. A share on an atom is that of the weight within all the atoms' spheres. Carriers count as free where over half of their orbital (or 35%, if that gives a whole number of them) lies on the host's few states nearest the edge, or nearly all on its nearest dozen, and the edge itself holds some. Two filled orbitals that share one such state evenly count as one. The plane waves reach 430 eV, with the PAW files Ca_sv, O_GW and Zn_GW. The array folds host states near the conduction edge onto each other, and the dopant's self-consistent potential mixes them. The scattering potential is the root-mean-square matrix element between those that first become nearly level, about 1.05 eV from the edge and 0.60 Å⁻¹ apart, times the cell's volume. Where a second band is nearly level at the same wavevector, the mean includes the element with it too, which may be zero by symmetry. In the Born approximation the rate of scattering between them goes as its square. It isn't a mobility, and says nothing of scattering between other states. It's left out where the dopant mixes them strongly with further levels.", "known_error": "For 11 isovalent dopants in tetrahedral hosts and In₂O₃, HSE06's change of gap, with the lattice free, always had the measured sign, and a median error of 0.02 eV, or 18% (15 to 34% in the meta-GGAs). It missed our check on the differences between one host's dopants. In our tests on F in ZnO and Al in Si, a cutoff of 620 eV with finer grids moved the meta-GGAs' change of gap, Fermi level and mass by at most 1%. For Al in 54 atoms of Si, a finer k-mesh moved HSE06's by 3%, 1% and under 1%. The array's shape matters. For 147 dopants in two shapes of cell, scaled to one concentration, r²SCAN's change of gap differed by a median of 0.012 eV (28% of it), and for one in ten by over 0.04 eV, or more than its own size.", "HSE06, a screened hybrid": {"k_mesh": "2×2×2, shifted off Γ", "spin": "It was run without spin.", "outcome": "It gives no free carriers.", "undoped_gap_eV": 2.514, "gap_change_eV": 0.086, "conduction_edge": {"shift_eV": 0.076, "weight_kept_percent": 97, "on_the_dopant_percent": 0.5}, "valence_edge": {"shift_eV": -0.01, "weight_kept_percent": 96, "on_the_dopant_percent": 0.2}, "gap_between_the_cell's_filled_and_empty_bands_at_the_k_points_run_eV": 2.6, "conduction_band_at_the_level_that_one_electron_for_each_dopant_would_reach": {"slope_over_the_undoped_band's": 1.0, "with_only_the_seven_nearest_put_down_to_the_array": 1.0, "with_the_array's_own_slowing": 0.99, "weight_kept_percent": 97, "on_the_dopant_percent": 0.4, "on_the_replaced_atom_when_undoped_percent": 1.3}, "scattering_potential_for_electrons_eV_ang3": 46.0}, "r²SCAN, a meta-GGA": {"k_mesh": "4×4×4, shifted off Γ", "spin": "It was run without spin.", "outcome": "It gives no free carriers.", "undoped_gap_eV": 1.232, "gap_change_eV": 0.087, "conduction_edge": {"shift_eV": 0.081, "weight_kept_percent": 96, "on_the_dopant_percent": 0.6}, "valence_edge": {"shift_eV": -0.006, "weight_kept_percent": 96, "on_the_dopant_percent": 0.2}, "gap_between_the_cell's_filled_and_empty_bands_at_the_k_points_run_eV": 1.32, "conduction_band_at_the_level_that_one_electron_for_each_dopant_would_reach": {"slope_over_the_undoped_band's": 1.0, "with_only_the_seven_nearest_put_down_to_the_array": 1.0, "with_the_array's_own_slowing": 0.99, "weight_kept_percent": 97, "on_the_dopant_percent": 0.4, "on_the_replaced_atom_when_undoped_percent": 1.2}, "scattering_potential_for_electrons_eV_ang3": 42.0}, "TASK, a meta-GGA made for band gaps": {"k_mesh": "4×4×4, shifted off Γ", "spin": "It was run without spin.", "outcome": "It gives no free carriers.", "undoped_gap_eV": 2.069, "gap_change_eV": 0.092, "conduction_edge": {"shift_eV": 0.089, "weight_kept_percent": 96, "on_the_dopant_percent": 0.4}, "valence_edge": {"shift_eV": -0.003, "weight_kept_percent": 96, "on_the_dopant_percent": 0.2}, "gap_between_the_cell's_filled_and_empty_bands_at_the_k_points_run_eV": 2.161, "conduction_band_at_the_level_that_one_electron_for_each_dopant_would_reach": {"slope_over_the_undoped_band's": 1.0, "with_only_the_seven_nearest_put_down_to_the_array": 1.0, "with_the_array's_own_slowing": 0.99, "weight_kept_percent": 96, "on_the_dopant_percent": 0.3, "on_the_replaced_atom_when_undoped_percent": 1.2}, "scattering_potential_for_electrons_eV_ang3": 52.0}, "LAK, a meta-GGA made for gaps and bonding": {"k_mesh": "4×4×4, shifted off Γ", "spin": "It was run without spin.", "outcome": "It gives no free carriers.", "undoped_gap_eV": 1.465, "gap_change_eV": 0.085, "conduction_edge": {"shift_eV": 0.079, "weight_kept_percent": 96, "on_the_dopant_percent": 0.6}, "valence_edge": {"shift_eV": -0.007, "weight_kept_percent": 96, "on_the_dopant_percent": 0.2}, "gap_between_the_cell's_filled_and_empty_bands_at_the_k_points_run_eV": 1.549, "conduction_band_at_the_level_that_one_electron_for_each_dopant_would_reach": {"slope_over_the_undoped_band's": 1.0, "with_only_the_seven_nearest_put_down_to_the_array": 1.0, "with_the_array's_own_slowing": 0.99, "weight_kept_percent": 97, "on_the_dopant_percent": 0.4, "on_the_replaced_atom_when_undoped_percent": 1.2}, "scattering_potential_for_electrons_eV_ang3": 43.0}, "agreement": "The methods agree on the number of free carriers. At the undoped lattice the gap widens in HSE06, r²SCAN, TASK and LAK."}, "run_times": ["PBEsol relaxation of a doped cell in VASP, 6 runs (72 atoms): 396 to 1,478 s each on 8 vCPUs (AMD EPYC).", "r²SCAN relaxation of a doped cell in VASP, 2 runs (72 atoms): 1,373 to 2,164 s each on 32 vCPUs (AMD EPYC).", "r²SCAN stress of the doped cell in VASP (72 atoms): 1,853 s on 16 vCPUs (AMD EPYC).", "r²SCAN stress of the undoped cell in VASP (72 atoms): 1,327 s on 16 vCPUs (AMD EPYC).", "r²SCAN bands of the doped cell in VASP (72 atoms): 918 s on 32 vCPUs (AMD EPYC).", "r²SCAN bands of the undoped cell in VASP (72 atoms): 397 s on 32 vCPUs (AMD EPYC).", "TASK bands of the doped cell in VASP (72 atoms): 1,062 s on 32 vCPUs (AMD EPYC).", "TASK bands of the undoped cell in VASP (72 atoms): 701 s on 32 vCPUs (AMD EPYC).", "LAK bands of the doped cell in VASP (72 atoms): 702 s on 32 vCPUs (Intel Xeon).", "LAK bands of the undoped cell in VASP (72 atoms): 556 s on 32 vCPUs (AMD EPYC).", "HSE06 bands of the doped cell in VASP (72 atoms): 4,131 s on 32 vCPUs (Intel Xeon).", "HSE06 bands of the undoped cell in VASP (72 atoms): 3,887 s on 32 vCPUs (Intel Xeon)."]}